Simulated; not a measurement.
{"subject": "Diffusion of one Y adatom on Nb(110)", "series": ["Adatoms on Nb(110), in which the adatom changes", "Y adatoms on metals' bcc (110) faces, in which the substrate's metal changes"], "substrate": "The cell has Nb₆₄ and one adatom, in 11.41 × 11.41 Å at 109°, and is 22.5 Å high. It was cut from the bcc crystal (a = 3.294 Å in r²SCAN+rVV10), with close-packed rows along x, and its lowest 32 atoms are held. The clean slab was relaxed in each semilocal method, also from one random shake, which found nothing lower by over 0.02 eV. No other reconstruction was tried, whatever the real face does.", "method": {"r²SCAN+rVV10": "Plane-wave PAW in the DFT code, with a cutoff of 450 eV (the middle of a smooth one), 3 × 3 k-points centred on Γ, Gaussian smearing of 0.15 eV extrapolated to zero, and a dipole correction. Sites and saddles were run without spin, unless a test of each found a lower magnetic state. Each site and saddle is converged to 0.03 eV/Å on DFT's own forces, and each saddle's DFT curvature along its path is negative or nearly zero, unless a doubt says otherwise. Forces had an SCF tolerance of 1e-6 eV an atom, which is looser than the default. Each energy had the default, and the program's search for lower electronic states.", "PBEsol": "Converged in the same way at its own lattice constant (-0.7%), with a cutoff of 420 eV. Its points began at r²SCAN+rVV10's, and it had no search of its own for other sites or paths.", "RPBE": "Converged in the same way at its own lattice constant (+1.1%), with a cutoff of 420 eV. Its points began at r²SCAN+rVV10's, and it had no search of its own for other sites or paths.", "search": "The learned potential PET-MAD-S v1.6.0 and then PET-OMAD-S v1.0.0, corrected to this case's 15 r²SCAN+rVV10 points, proposed the structures. From 6 unlike places it found 1 site and traced 2 paths between sites, and 6 exchanges with one surface atom, of which DFT followed the lowest if it came within about 0.6 eV of the hops. Every energy here is DFT's, but which sites a saddle joins, and the stability of each point in other directions, rest on that corrected potential. An exchange that DFT didn't follow can still end far below the adatom's lowest site.", "left_out": "The energies have no zero-point or thermal part, and no spin–orbit coupling. The cell is neutral, and the surface has no defects but those named."}, "known_errors": ["Against 87 measured barriers on flat faces, mostly of metals, r²SCAN+rVV10's median error is 26% (0.08 eV), more often too high than too low, which misses our mark of 20%. Between cases that share an adatom or a substrate and differ by over 0.1 eV, it has the right order in 169 of 186 pairs, with a mean error of 47% of the mean difference. The measurements have errors too, and those of different laboratories sometimes differ severalfold. On the 67 that all three have, the median errors are 25% in r²SCAN+rVV10, 26% in PBEsol and 19% in RPBE.", "Against 26 measured adsorption energies of metal atoms, nearly all on metals, r²SCAN+rVV10's median error is 26% (0.53 eV; always guessing the measured median gives 15%), and it binds too strongly in 21. That misses our mark of 10%.", "A harder search from other starts, begun on another potential, was made for 24 random cases of this sort. It changed none of 31 barriers by over 0.03 eV, and 2 more had a value in only one of the searches. Rearranged structures are only met by chance, and it met one over 0.1 eV below the usual search's lowest in 1 of those cases. In one its lowest site was 1.6 eV (20%) higher.", "In 15 random cases on flat metals, two more layers with a finer k-mesh and more vacuum changed barriers by a mean of 0.01 eV (2% of their mean size) and at most 0.03 eV, and adsorption energies by a mean of 0.04 eV (1% or less of their mean size) and at most 0.14 eV. In 1 case the larger cell gave no barrier. In one more the two cells' lowest sites were unlike structures, 2.8 eV apart.", "In 11 random cases on flat metals, a wider cell changed barriers by a mean of 0.01 eV (3% of their mean size) and at most 0.07 eV, and adsorption energies by a mean of 0.04 eV (1% of their mean size) and at most 0.11 eV. In one more the two cells' lowest sites were unlike structures, 1.1 eV apart."], "meanings": "An adsorption energy is from the clean slab and the free atom, and is negative where the atom binds. A barrier for hopping is the highest saddle on the lowest route that was found from the adatom's lowest site to a copy of it, less that site's energy. A structure counts as rearranged, and not as a site, if an atom of the slab has left its place, or if the adatom lies over 2 Å below where it would touch the slab from above (by covalent radii).", "energies_eV": {"barrier for hopping, in the easiest direction": {"r²SCAN+rVV10": 0.057, "PBEsol": 0.075, "RPBE": 0.072}, "adsorption energy": {"r²SCAN+rVV10": -4.627, "PBEsol": -4.825, "RPBE": -3.968}}, "agreement_between_methods": ["The barrier for hopping spans 0.018 eV among these 3 methods, or 26% of their mean size.", "The adsorption energy spans 0.857 eV among these 3 methods, or 19% of their mean size.", "They agree on the sign of each energy that more than one of them gives."], "rates_per_second": {"about": "At 25, 100, 250 and 400 °C, for crossing one copy of that saddle from the site that its barrier counts from, by transition-state theory with no tunnelling or recrossing. Every method takes r²SCAN+rVV10's prefactors, which treat the adatom alone, on a held slab, as a quantum harmonic oscillator. The prefactors haven't been checked against measurements, and an error of 0.1 eV in a barrier changes a rate 49-fold at 25 °C and 5.6-fold at 400 °C.", "hopping, in the easiest direction": {"prefactor": "1.6e12, 1.6e12, 1.6e12, 1.6e12 (from vibrations of 1.2, 1.3 and 4.5 THz at the site, and 1.0 and 4.4 THz across the saddle)", "note": "The barrier is under 3 kT from 25 °C in r²SCAN+rVV10, PBEsol and RPBE. The motion is then no longer by separate hops, and the rate is only a scale.", "r²SCAN+rVV10": "1.7e11, 2.7e11, 4.4e11, 5.9e11", "PBEsol": "8.5e10, 1.5e11, 3.0e11, 4.3e11", "RPBE": "9.5e10, 1.7e11, 3.2e11, 4.5e11", "fastest_over_slowest": "2, 1.8, 1.5, 1.4"}}, "routes_in_r²SCAN+rVV10": {"barrier for hopping, in the easiest direction": "Routes of this height span the whole plane. On the corrected potential one of them has 1 move, of 2.9 Å, and advances by (2.9, 0.0) Å."}, "sites_and_saddles_in_r²SCAN+rVV10": {"lowest site": {"place": "a long bridge (the lattice's own site)", "nearest_neighbours_A": "1 Nb at 2.89, 1 Nb at 2.90, 1 Nb at 3.30, 1 Nb at 3.31", "height_over_the_clean_slab's_outermost_atom_A": 2.3, "most_displaced_atom_of_the_slab": "Nb, by 0.09 Å", "adatom's_Bader_charge_e": 1.01, "adatom's_Hirshfeld_moment_muB": 0.0, "change_in_the_work_function_eV": -0.97, "atoms_around_the_adatom_A": "Y 0.00 0.00 0.00; Nb 0.94 1.35 -2.38; Nb -0.97 -1.35 -2.37; Nb 1.94 -1.38 -2.29; Nb -1.96 1.37 -2.29; Nb -0.01 0.00 -4.55"}, "saddle of the hop": {"energy_over_the_lowest_site_eV": 0.057, "place": "a short bridge", "nearest_neighbours_A": "2 Nb at 2.85", "height_over_the_clean_slab's_outermost_atom_A": 2.31, "most_displaced_atom_of_the_slab": "Nb, by 0.15 Å", "adatom's_Bader_charge_e": 0.98, "adatom's_Hirshfeld_moment_muB": 0.0, "change_in_the_work_function_eV": -0.99, "adatom's_rough_share_of_the_motion_along_the_path": 0.96, "atoms_around_the_adatom_A": "Y 0.00 0.00 0.00; Nb -0.56 1.41 -2.41; Nb 0.56 -1.41 -2.41; Nb -2.33 -1.29 -2.26; Nb 2.33 1.29 -2.26; Nb -3.37 1.35 -2.27; Nb 3.38 -1.35 -2.27"}}, "clean_surface": {"work_function_eV": {"r²SCAN+rVV10": 4.67, "PBEsol": 4.6, "RPBE": 4.35}, "top_layer's_d_band_centre_from_the_Fermi_level_eV": {"r²SCAN+rVV10": {"Nb": 0.98}}}, "free_atom": {"moment_muB": {"r²SCAN+rVV10": 1.0, "PBEsol": 1.0, "RPBE": 1.0}}, "run_times": ["r²SCAN+rVV10 relaxation of a bulk metal in the DFT code (1 atoms): 10 s on 8 vCPUs (AMD EPYC).", "r²SCAN+rVV10 relaxation of a clean slab (64 atoms): 424 s on 16 vCPUs (AMD EPYC).", "search for sites and paths on the learned potential PET-MAD-S v1.6.0 (65 atoms): 92 s on 8 vCPUs (Intel Xeon).", "r²SCAN+rVV10 single points that steer the search in the DFT code, 4 runs (65 atoms): 13 to 23 s each on one H100.", "search for sites and paths on the learned potential PET-OMAD-S v1.0.0, corrected to the DFT points so far, 4 runs (65 atoms): 68 to 349 s each on 8 vCPUs (AMD EPYC, Intel Xeon).", "r²SCAN+rVV10 points that settle a minimum, and its search for lower states, in the DFT code, 2 runs (65 atoms): 43 to 53 s each on one H100.", "r²SCAN+rVV10 points that settle a saddle, and its search for lower states, in the DFT code (65 atoms): 48 s on one H100.", "r²SCAN+rVV10 single point of a clean slab, with the search for lower states, in the DFT code (64 atoms): 1,320 s on 16 vCPUs (Intel Xeon).", "r²SCAN+rVV10 states of a free atom in the DFT code (1 atoms): 132 s on 8 vCPUs (Intel Xeon).", "r²SCAN+rVV10 single points for the adatom's vibrations in the DFT code, 2 runs (65 atoms): 22 to 27 s each on one H100.", "PBEsol relaxation of a bulk metal in the DFT code (1 atoms): 8 s on 8 vCPUs (AMD EPYC).", "PBEsol relaxation of a clean slab, 2 runs (64 atoms): 22 to 318 s each on 16 vCPUs (AMD EPYC).", "PBEsol single point of a clean slab, with the search for lower states, in the DFT code (64 atoms): 333 s on 16 vCPUs (AMD EPYC).", "PBEsol states of a free atom in the DFT code (1 atoms): 35 s on 8 vCPUs (Intel Xeon).", "PBEsol points that settle a saddle, and its search for lower states, in the DFT code (65 atoms): 29 s on one H100.", "PBEsol points that settle a minimum, and its search for lower states, in the DFT code (65 atoms): 30 s on one H100.", "RPBE relaxation of a bulk metal in the DFT code (1 atoms): 8 s on 8 vCPUs (AMD EPYC).", "RPBE relaxation of a clean slab, 2 runs (64 atoms): 37 to 348 s each on 16 vCPUs (AMD EPYC).", "RPBE single point of a clean slab, with the search for lower states, in the DFT code (64 atoms): 356 s on 16 vCPUs (AMD EPYC).", "RPBE states of a free atom in the DFT code (1 atoms): 20 s on 8 vCPUs (AMD EPYC).", "RPBE points that settle a saddle, and its search for lower states, in the DFT code (65 atoms): 36 s on one H100.", "RPBE points that settle a minimum, and its search for lower states, in the DFT code (65 atoms): 36 s on one H100."]}